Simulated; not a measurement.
{"formula": "Mn3B4", "space_group": "Immm", "property": "relaxed structure and ground state", "method": {"name": "rev-vdW-DF2", "program": "VASP 6.6.1", "in_general": "The crystal is relaxed with density functional theory in VASP, a plane-wave PAW code, using rev-vdW-DF2, a nonlocal van der Waals functional, with spin. DFT starts from a learned potential's guess (PET-MAD or PET-OMat) where that lies near the starting structure, and from the starting structure too where the guess goes far. A few collinear magnetic orders are tried wherever a moment survives, and the relaxation keeps the starting symmetry unless such an order lowers it. All this is at 0 K, for perfectly ordered crystals, without zero-point energy, spin–orbit coupling or a Hubbard U. VASP gives the energies, forces and stresses, and our own optimiser moves the atoms and the cell, with the stress corrected for the finite cutoff.", "caveats": ["This functional's exchange is a GGA's, which makes a magnetic insulator's gap far too narrow, or closes it. In our test rev-vdW-DF2 gave NiCl₂ 1.0 eV, where HSE06 gave 4.2."]}, "notes": ["This functional's exchange is a GGA's, which makes a magnetic insulator's gap far too narrow, or closes it. In our test rev-vdW-DF2 gave NiCl₂ 1.0 eV, where HSE06 gave 4.2."], "values": {"volume_Å3_per_atom": 7.87, "density_g_per_cm3": 6.27, "formation_energy_eV_per_atom": -0.416, "band_gap_eV": 0.0, "magnetic_order": "ferrimagnetic", "net_spin_moment_μB_per_formula_unit": 2.06, "largest_atomic_spin_moment_μB": 1.61}, "structure": {"cell": {"a": 2.944, "b": 2.969, "c": 12.61}, "sites": [["Mn", "2a", 0, 0, 0], ["Mn", "4j", 0.5, 0, 0.1851], ["B", "4i", 0, 0, 0.4327], ["B", "4j", 0.5, 0, 0.3558]], "relaxed_in": "rev-vdW-DF2", "starting_structure": "a measured one from the Crystallography Open Database", "before_relaxation": {"space_group": "Immm", "cell": {"a": 2.96, "b": 3.032, "c": 12.86}, "sites": [["Mn", "2a", 0, 0, 0], ["Mn", "4j", 0.5, 0, 0.186], ["B", "4i", 0, 0, 0.443], ["B", "4j", 0.5, 0, 0.371]]}}, "measured": ["Measured at an unlisted temperature: a = 2.960 Å, b = 3.032 Å and c = 12.860 Å (Acta Chemica Scandinavica, 1950; COD 1511484). The relaxed volume is 4.5% smaller. Only the cell is compared, since that entry's coordinates are uncertain."], "notes_on_the_results": {"notes": ["Relaxed Mn₃B₄: space group Immm, 7 atoms in the primitive cell, 7.87 Å³ per atom, 6.27 g/cm³", "Neighbours: Mn1 has 12 B (8 at 2.26 and 4 at 2.35 Å) and 8 Mn (4 at 2.76, 2 at 2.94 and 2 at 2.97 Å). Mn2 has 7 B (2 at 2.10 and 5 at 2.15 Å) and 10 Mn at 2.65 to 2.97 Å. B1 has 3 B (1 at 1.70 and 2 at 1.76 Å) and 6 Mn (2 at 2.10 and 4 at 2.26 Å). B2 has 2 B at 1.76 Å (113° apart) and 7 Mn (5 at 2.15 and 2 at 2.35 Å).", "DFT ends in this structure both from the starting structure and from a learned potential's guess.", "Formation energy: −0.416 eV per atom, from antiferromagnetic γ-Mn (space group I4/mmm, not its usual form) and α-rhombohedral B (space group R-3m).", "Magnetism: ferrimagnetic, with a net moment of 2.06 μB per formula unit (μ₀M = 0.435 T). Spins are parallel out to 2.65 Å, and opposed in all of the Mn1–Mn2 pairs at 2.76 Å and in none of the Mn1–Mn1 pairs at 2.94 Å. The moments within atomic spheres, whose radii are about 0.4 of each atom's shortest bond and so grow with it, are Mn1 −1.31, Mn2 1.61, B2 −0.03 μB.", "This is the lowest state found from 18 collinear starts. On the structure relaxed from parallel spins, rougher runs with fewer k-points give the states these energies in meV per Mn, by the share of pairs that are opposed: this order (none of Mn2–Mn2 at 2.64 Å and all of Mn1–Mn2 at 2.79 Å), −13.4; none of Mn2–Mn2 at 2.64 Å and half of Mn1–Mn2 at 2.79 Å, −5.6; parallel, 0; all of Mn2–Mn2 at 2.64 Å and all of Mn1–Mn2 at 2.79 Å, +68. With each relaxed and with the full k-points, this state lies 17.5 meV per Mn below parallel spins. The list leaves out further states, from +77 up.", "Band gap (rev-vdW-DF2): none, so it is a metal. The density of states at the Fermi level, averaged over about 0.1 eV, is 0.38 per eV per atom. Its spin polarisation is 16%, in favour of the minority spin."]}, "run_times": {"this_calculation": ["VASP, rev-vdW-DF2 single point, 27 runs: from 28 s (7 atoms, 72 k-points, spin-polarised, light settings) to 4.7 min (14 atoms, 400 k-points, spin-polarised) on 16 vCPUs, summing to 44 min.", "The learned potential PET-OMat, finite-difference Hessian to precondition DFT's relaxation, 9 runs: from 9 s to 15 s (both of those: 7 atoms) on 4 vCPUs (AMD EPYC), summing to 1.8 min.", "VASP, rev-vdW-DF2 relaxation, 9 runs: from 2.4 min (7 atoms, 384 k-points, 6 steps) to 13 min (14 atoms, 200 k-points, spin-polarised, 5 steps) on 16 vCPUs, summing to 52 min.", "VASP, rev-vdW-DF2 single point with band energies (7 atoms, 800 k-points, bands at 327 k-points, spin-polarised): 2.8 min on 16 vCPUs (AMD EPYC).", "Together these used 27 vCPU-hours."]}}